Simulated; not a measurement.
{"material": "amorphous SiO₂/largely crystalline HfO₂ with an oxide layer of 75% P and 25% Nb", "family": "dipole layers between amorphous silica and largely crystalline hafnia", "design": {"dopant": "Nb", "codopant": "P", "share": 75}, "added_cations_1e14_per_cm2": {"Nb": 1.81, "P": 5.44}, "method": "Learned potentials made this structure. NEP89 quenched the two films, and PET-MAD relaxed them, and then, with every mass set to 25 u, melted the middle of the stack at 5000 K, held it at 3200 K for 4.5 ps, cooled it to 1400 K in 9 ps and then to 100 K, and relaxed it. r²SCAN at 500 eV (PAW, Γ point, dipole correction) then relaxed it for up to 12 steps, towards 0.12 eV/Å. Atoms tagged 0 stayed where the potentials put them, and those tagged 2 moved as one body. The undoped stacks' and crystalline oxides' values were calculated beforehand in the DFT code, with the same PAW files. A threshold shift is the vacuum step of a blank, which is the same stack with a layer of HfO₂, less this stack's. Each film's order is measured by the strongest Bragg peak of its outermost 12 cations, which is 1 in a perfect crystal. With only that many atoms, even a glass has a sizeable peak by chance. They are mostly atoms that are held during the melt, so either film can be less ordered nearer the layer. A cell counts only if a chain of bonds to oxygen joins the silica to the hafnia. By our own rule, a bond is within 1.25 times the sum of two covalent radii, or 3.1 Å for Ag, Cd, Hg, Tl, Pb, Bi and Po. This test wasn't applied to the blank's cells, or to those of the check against measurements. In trials with P alone, no chain of bonds joined the silica to the hafnia in 3 of 16 cells. The shift of such a cell is that of two separate faces with the oxide between them, and not of a bonded gate stack.", "check_against_measurements": "This method missed its check: for six elements, differences between mean shifts were 0.32 V off, where 0.25 was allowed and predicting no change gives 0.44. That supports a large change's direction, and not its size. The other quantities are unchecked. No measured shift was compared for Nb. No measured shift was compared for P.", "limits": "There is no silicon channel, gate metal or fixed charge, and the layer was put at the interface by hand. The potentials have no explicit long-range electrostatics. PET-MAD's energies favour large dipoles more than r²SCAN's do, so it probably exaggerates differences between layers. The slab's free faces can set its gap. The melt's height is fixed by an assumed volume for each oxide, which the added thickness mostly repeats.", "zero_of_the_shifts": "The blank only adds HfO₂ to HfO₂, which should shift nothing, yet its vacuum step lies 0.26 ± 0.05 V from that of the stack with no layer, for an unknown cause. So the zero of these shifts is unsure by about that much, and those from the blank were mostly more negative than the measured ones.", "threshold_shift_of_all_cells_V": {"mean": -0.595, "standard_error": 0.086, "cells": 114, "mean_from_the_stack_with_no_layer": -0.318}, "left_out_of_the_mean_because": "the gap was under 0.2 eV", "r2SCAN": {"vacuum_step_hafnia_less_silica_eV": -1.159, "slab_gap_eV": 0.011, "highest_filled_state_shares": {"O": 0.85, "Si": 0.01, "Hf": 0.03, "P": 0.11, "Nb": 0.0}, "lowest_empty_state_shares": {"O": 0.8, "Si": 0.02, "Hf": 0.01, "P": 0.17, "Nb": 0.0}, "threshold_shift_V": -0.071, "largest_force_left_eV_per_angstrom": 0.106, "dopants": {"Nb": {"effective_coordination_number": 4.71, "oxygen_bond_angstrom": 1.933, "share_of_its_oxygens_on_Si": 0.27, "share_of_its_oxygens_on_Hf": 0.36}, "P": {"effective_coordination_number": 3.73, "oxygen_bond_angstrom": 1.549, "share_of_its_oxygens_on_Si": 0.33, "share_of_its_oxygens_on_Hf": 0.29}}, "strongest_Bragg_peak_of_the_outermost": {"Hf": 1.0, "Si": 0.44}, "fewest_bonds_to_cut_to_part_the_films": 5, "Si_O_Si_bridges": 42, "oxygens_on_one_Si": 12, "O_O_bonds": 0}, "structure_from_the_learned_potentials": {"cell_angstrom": [10.5, 10.5, 30.0], "elements": "O Si O O Si Si O O O O O Si O Si O Si O O Si O O O O Si Si O Si O Si O Si O O O Si Si O O Si O O O Si O Si O Si Si Si O O O Si Si O O O Si O O O O O O O Si O O O O O O O O O Hf Hf O O O O O O O O Hf O O O O O O O Hf O O O O O O Hf Hf O O O O Hf O Hf Hf O O O Hf Hf O O O O Hf O O O Hf O Hf O O O Hf Hf Hf O Hf O Hf O Hf Hf Hf Hf O O Hf O P P Nb O O P Nb O O O P O O O P O O O O O O O P O O O O", "tags": "1000001100100110001011011011110010101011100100010011000011100010000010102122111222221221122212122111122111111221111212211121222222222211112211111111111111111111111111111111", "positions_angstrom": [[10.468, 7.294, 9.988], [5.124, 1.172, 6.139], [5.323, 3.706, 8.477], [8.865, 1.651, 5.842], [7.66, 2.62, 6.361], [10.136, 1.412, 6.812], [5.115, 1.678, 12.586], [3.844, 0.458, 10.391], [8.237, 4.099, 6.109], [4.528, 6.225, 8.483], [10.076, 9.439, 11.562], [8.641, 9.618, 7.969], [7.549, 8.554, 5.118], [2.201, 5.751, 14.877], [3.115, 3.361, 12.189], [0.167, 6.698, 8.503], [8.772, 8.165, 7.267], [3.753, 8.69, 8.944], [2.974, 10.028, 9.36], [9.89, 0.076, 7.691], [9.947, 3.63, 12.705], [6.033, 4.247, 13.9], [0.75, 8.021, 7.707], [0.668, 8.443, 10.899], [10.269, 0.532, 11.53], [2.434, 0.303, 8.003], [7.1, 8.898, 10.534], [7.796, 7.983, 11.618], [2.296, 4.014, 10.975], [3.367, 4.558, 9.912], [5.025, 7.752, 8.528], [9.002, 6.321, 5.299], [6.089, 1.86, 10.2], [10.246, 2.674, 7.841], [8.318, 7.296, 12.985], [6.013, 2.256, 8.674], [2.852, 1.672, 18.172], [3.163, 4.462, 7.08], [10.462, 2.564, 9.488], [1.242, 5.126, 11.542], [8.266, 9.522, 9.538], [3.552, 1.296, 5.759], [1.809, 5.321, 6.778], [10.462, 1.03, 10.016], [9.44, 5.14, 6.327], [1.423, 5.681, 8.331], [2.34, 0.419, 6.393], [0.113, 5.135, 12.718], [8.935, 7.883, 5.659], [7.305, 10.165, 7.245], [1.695, 9.418, 10.146], [0.813, 5.356, 14.143], [4.047, 4.688, 8.472], [1.264, 8.144, 6.158], [5.156, 1.198, 7.777], [0.493, 4.634, 6.057], [6.2, 7.953, 9.587], [5.253, 0.861, 11.191], [9.24, 3.278, 10.309], [9.471, 5.82, 7.805], [0.996, 1.225, 5.987], [10.416, 8.448, 5.254], [9.435, 6.197, 12.468], [2.024, 6.709, 5.911], [6.22, 2.295, 5.649], [6.49, 9.203, 6.196], [7.465, 2.416, 7.965], [5.609, 8.139, 7.052], [1.432, 7.76, 12.174], [2.268, 9.375, 5.871], [1.39, 3.075, 9.985], [5.518, 10.246, 5.462], [4.355, 4.947, 24.832], [2.613, 6.566, 19.585], [6.84, 10.196, 23.065], [8.314, 3.196, 24.452], [9.636, 6.619, 20.763], [5.491, 8.514, 21.054], [3.017, 8.388, 21.209], [1.59, 3.193, 23.066], [4.357, 8.445, 24.829], [6.837, 3.197, 23.069], [9.562, 3.204, 22.864], [4.358, 1.446, 24.83], [5.809, 6.632, 19.202], [5.725, 4.947, 23.359], [4.315, 10.198, 22.872], [7.9, 3.025, 19.486], [5.492, 1.193, 21.198], [1.59, 6.693, 23.068], [1.915, 1.441, 24.88], [9.61, 1.448, 24.818], [8.246, 1.212, 21.007], [0.476, 4.943, 23.351], [0.067, 10.031, 19.3], [7.169, 8.447, 24.88], [1.914, 4.94, 24.881], [2.125, 2.92, 16.145], [2.364, 0.089, 20.236], [3.104, 4.493, 18.322], [1.124, 1.347, 19.244], [0.479, 8.442, 23.349], [4.311, 6.698, 22.874], [0.429, 3.36, 19.125], [8.26, 8.095, 20.331], [8.255, 5.199, 20.504], [6.726, 1.374, 19.652], [0.575, 0.937, 17.272], [7.003, 8.162, 18.653], [0.48, 1.442, 23.348], [7.17, 1.445, 24.879], [5.521, 2.958, 18.785], [7.594, 10.134, 19.067], [9.15, 9.964, 20.661], [4.021, 3.11, 17.448], [1.915, 8.444, 24.88], [0.26, 6.948, 19.111], [6.839, 6.696, 23.07], [1.592, 10.193, 23.063], [1.303, 5.341, 18.229], [7.236, 4.866, 17.638], [5.555, 8.862, 17.354], [9.608, 4.948, 24.825], [9.546, 3.265, 20.69], [9.61, 8.444, 24.82], [8.316, 6.694, 24.453], [4.31, 3.201, 22.874], [9.562, 6.697, 22.864], [7.168, 4.946, 24.882], [3.06, 3.192, 24.458], [8.316, 10.194, 24.45], [5.727, 1.445, 23.358], [9.566, 10.196, 22.864], [3.062, 10.192, 24.456], [0.211, 8.423, 21.285], [6.561, 4.642, 19.544], [0.27, 1.616, 21.125], [4.319, 6.784, 20.689], [3.062, 6.692, 24.458], [5.728, 8.446, 23.358], [4.175, 10.114, 20.839], [5.377, 5.057, 21.176], [0.21, 4.933, 21.265], [1.654, 8.477, 19.751], [2.868, 9.552, 13.162], [4.343, 9.714, 17.711], [2.822, 7.938, 12.886], [4.369, 3.142, 13.765], [7.963, 5.383, 15.375], [2.628, 7.275, 14.27], [8.703, 3.014, 11.859], [2.056, 1.151, 16.265], [1.885, 5.953, 16.44], [3.338, 4.678, 14.431], [8.082, 7.156, 17.317], [6.493, 5.576, 14.622], [8.822, 8.25, 14.124], [1.156, 10.443, 14.81], [9.73, 5.246, 17.208], [2.0, 0.287, 13.592], [5.516, 6.105, 15.576], [3.795, 10.488, 16.512], [3.991, 7.584, 12.097], [9.068, 1.422, 12.143], [2.912, 1.387, 14.111], [6.194, 10.037, 11.246], [4.907, 0.138, 18.872], [8.316, 5.655, 16.916], [4.672, 2.648, 15.54], [1.177, 0.784, 12.389], [6.954, 6.436, 13.425], [3.212, 8.901, 18.347]]}, "structure_after_r2SCAN": {"cell_angstrom": [10.5, 10.5, 30.0], "elements": "O Si O O Si Si O O O O O Si O Si O Si O O Si O O O O Si Si O Si O Si O Si O O O Si Si O O Si O O O Si O Si O Si Si Si O O O Si Si O O O Si O O O O O O O Si O O O O O O O O O Hf Hf O O O O O O O O Hf O O O O O O O Hf O O O O O O Hf Hf O O O O Hf O Hf Hf O O O Hf Hf O O O O Hf O O O Hf O Hf O O O Hf Hf Hf O Hf O Hf O Hf Hf Hf Hf O O Hf O P P Nb O O P Nb O O O P O O O P O O O O O O O P O O O O", "tags": "1000001100100110001011011011110010101011100100010011000011100010000010102122111222221221122212122111122111111221111212211121222222222211112211111111111111111111111111111111", "positions_angstrom": [[10.424, 7.25, 9.987], [5.124, 1.172, 6.139], [5.323, 3.706, 8.477], [8.865, 1.651, 5.842], [7.66, 2.62, 6.361], [10.136, 1.412, 6.812], [5.03, 1.552, 12.575], [3.806, 0.441, 10.372], [8.237, 4.099, 6.109], [4.528, 6.225, 8.483], [10.076, 9.334, 11.589], [8.641, 9.618, 7.969], [7.549, 8.554, 5.118], [2.038, 5.604, 14.843], [3.003, 3.193, 12.118], [0.167, 6.698, 8.503], [8.772, 8.165, 7.267], [3.753, 8.69, 8.944], [2.946, 10.007, 9.344], [9.89, 0.076, 7.691], [9.871, 3.505, 12.742], [5.807, 4.064, 13.714], [0.75, 8.021, 7.707], [0.672, 8.36, 10.888], [10.286, 0.411, 11.456], [2.434, 0.303, 8.003], [7.092, 8.876, 10.514], [7.757, 7.989, 11.648], [2.257, 3.923, 10.912], [3.338, 4.527, 9.903], [5.025, 7.752, 8.528], [9.002, 6.321, 5.299], [6.075, 1.838, 10.202], [10.246, 2.674, 7.841], [8.211, 7.071, 12.88], [6.013, 2.256, 8.674], [2.346, 1.12, 18.0], [3.163, 4.462, 7.08], [10.445, 2.488, 9.457], [1.152, 4.983, 11.484], [8.274, 9.506, 9.548], [3.552, 1.296, 5.759], [1.809, 5.321, 6.778], [10.398, 0.951, 9.959], [9.44, 5.14, 6.327], [1.423, 5.681, 8.331], [2.34, 0.419, 6.393], [0.023, 5.035, 12.639], [8.935, 7.883, 5.659], [7.305, 10.165, 7.245], [1.674, 9.358, 10.132], [0.639, 5.344, 14.066], [4.047, 4.688, 8.472], [1.264, 8.144, 6.158], [5.156, 1.198, 7.777], [0.493, 4.634, 6.057], [6.211, 7.913, 9.581], [5.216, 0.816, 11.152], [9.227, 3.188, 10.34], [9.471, 5.82, 7.805], [0.996, 1.225, 5.987], [10.416, 8.448, 5.254], [9.299, 6.008, 12.272], [2.024, 6.709, 5.911], [6.22, 2.295, 5.649], [6.49, 9.203, 6.196], [7.465, 2.416, 7.965], [5.609, 8.139, 7.052], [1.413, 7.594, 12.125], [2.268, 9.375, 5.871], [1.38, 2.974, 9.922], [5.518, 10.246, 5.462], [3.814, 4.378, 24.615], [2.155, 6.056, 19.341], [6.298, 9.626, 22.847], [7.773, 2.627, 24.234], [9.139, 6.082, 20.558], [4.984, 7.952, 20.82], [2.512, 7.837, 20.961], [1.048, 2.624, 22.848], [3.816, 7.876, 24.611], [6.295, 2.628, 22.852], [9.02, 2.635, 22.647], [3.816, 0.877, 24.612], [5.364, 6.064, 18.973], [5.183, 4.378, 23.142], [3.773, 9.629, 22.654], [7.46, 2.419, 19.305], [4.948, 0.645, 20.99], [1.048, 6.124, 22.85], [1.374, 0.872, 24.662], [9.068, 0.879, 24.6], [7.619, 0.58, 20.88], [-0.065, 4.374, 23.133], [-0.44, 9.468, 19.05], [6.628, 7.878, 24.663], [1.373, 4.371, 24.663], [1.74, 2.487, 15.994], [1.844, -0.416, 20.071], [2.681, 3.944, 18.247], [0.595, 0.786, 19.038], [-0.062, 7.873, 23.131], [3.77, 6.129, 22.656], [-0.018, 2.798, 18.961], [7.756, 7.534, 20.097], [7.792, 4.621, 20.312], [6.216, 0.806, 19.456], [0.064, 0.465, 17.03], [6.525, 7.628, 18.421], [-0.062, 0.873, 23.13], [6.629, 0.876, 24.662], [5.087, 2.428, 18.617], [7.106, 9.588, 18.833], [8.646, 9.41, 20.442], [3.558, 2.569, 17.344], [1.374, 7.875, 24.662], [-0.208, 6.398, 18.93], [6.297, 6.126, 22.852], [1.051, 9.624, 22.845], [0.919, 4.856, 18.051], [6.966, 4.342, 17.457], [5.013, 8.308, 17.17], [9.066, 4.379, 24.608], [9.094, 2.769, 20.48], [9.068, 7.875, 24.603], [7.774, 6.125, 24.235], [3.768, 2.632, 22.657], [9.021, 6.128, 22.646], [6.626, 4.376, 24.665], [2.519, 2.623, 24.241], [7.774, 9.625, 24.232], [5.185, 0.876, 23.14], [9.024, 9.627, 22.646], [2.52, 9.623, 24.238], [-0.31, 7.886, 21.062], [6.122, 4.102, 19.328], [-0.361, 0.99, 20.885], [3.852, 6.227, 20.47], [2.52, 6.123, 24.241], [5.186, 7.877, 23.14], [3.657, 9.564, 20.63], [4.907, 4.499, 20.946], [-0.261, 4.406, 21.049], [1.14, 7.95, 19.523], [2.883, 9.36, 13.024], [3.832, 9.213, 17.496], [2.791, 7.728, 12.876], [4.16, 2.937, 13.732], [7.706, 4.997, 15.189], [2.518, 7.139, 14.286], [8.738, 2.847, 11.845], [1.584, 0.71, 16.112], [1.661, 5.67, 16.398], [3.112, 4.484, 14.386], [7.754, 6.66, 17.175], [6.309, 5.359, 14.421], [8.775, 7.833, 14.154], [0.968, 10.134, 14.459], [9.439, 4.755, 16.982], [1.98, 0.083, 13.413], [5.36, 5.998, 15.337], [3.35, 10.036, 16.293], [3.956, 7.262, 12.147], [9.08, 1.293, 12.123], [2.829, 1.15, 14.039], [6.164, 10.002, 11.209], [4.403, -0.389, 18.668], [8.017, 5.18, 16.75], [4.471, 2.49, 15.504], [1.244, 0.687, 12.193], [6.842, 6.211, 13.241], [2.641, 8.454, 18.091]]}, "notes_on_the_results": {"note": "This is one small cell. Its step scatters from cell to cell by 0.6 to 1.2 V, depending on the layer, so only the mean of many is a prediction. A state's shares are as the DFT code divides it among the atoms, and another division would give other shares. In 30 of the 114 cells in the mean, cutting 3 bonds or fewer would part the two films. The other 84 have a mean shift of −0.62 ± 0.10 V."}, "run_times": ["melt and quench of 2 cells with the learned potential PET-MAD, 64 runs (172 atoms): 2,128 to 6,033 s each on 4 vCPUs (AMD EPYC, Intel Xeon).", "r²SCAN relaxation, 127 runs (172 atoms): 105 to 955 s each on 16 vCPUs (AMD EPYC, Intel Xeon).", "HSE06 single point, 3 runs (172 atoms): 422 to 523 s each on 16 vCPUs (AMD EPYC, Intel Xeon)."]}